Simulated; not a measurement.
{"material": "amorphous Hf₀.₉Mg₀.₁O₁.₆₃N₀.₁₈ on 4H-SiC", "family": "amorphous insulators on GaN and silicon carbide", "design": {"channel": "4H-SiC", "host": "Hf", "guest": "Mg", "share": 0.1, "nitrogen": 0.1}, "what": "band alignment of amorphous Hf₀.₉Mg₀.₁O₁.₆₃N₀.₁₈ on 4H-SiC(0001)", "method": "The line-up is the mean of 10 stacks in r²SCAN, and the insulator's edges are the median of 6 vibrating cells in dielectric-dependent PBE0. All were quenched with the learned potential PET-MAD. The channel's edges are HSE06's, with spin–orbit coupling. The code is our DFT code, but for the channel's lattice and spin–orbit shift and the permittivity, which are VASP's. The interfaces are abrupt, with no interlayer. A stack has a gap if r²SCAN gives it over 0.3 eV at its one k-point. The others are averaged in, and the barriers are unsound if they are the majority. The optical permittivity is from r²SCAN in VASP.", "check_against_measurements": {"summary": "Barriers for holes were compared with 18 photoemission values from three groups, mostly of simple oxides on GaN. A change of insulator within one group's values was 0.63 eV off, against 1.03 eV for predicting no change, but among the metal oxides alone it was hardly better than predicting no change. Barriers for electrons failed the same check (1.6 eV off, no better than no change), and oxynitrides, the interface's own dipole and the other properties are unchecked.", "properties": {"barrier for holes": {"bar": "missed, with an error in a change of 0.63 eV, where 0.5 was allowed and predicting no change gives 1.03", "least_change_taken_as_resolved": "0.65 eV"}}, "failed": {"barrier for electrons": "an error in a change of 1.63 eV, against a bar of 0.50 and 1.60 for predicting no change"}}, "known_limit": "Against 12 measured cases on GaN and SiC, ten of this method's conduction edges were within about 0.8 eV, as often high as low. MgO's was about 3 eV too low, and that of an oxide of Al and Ti 1.5 eV too high. So a change in the barrier for electrons between insulators was no better than predicting none.", "caveats": ["By our own rule, a cell is partly crystallised if its cations' strongest Bragg peak is over half a perfect crystal's. Glassy ones have 0.15 to 0.4 of it, and some lie between.", "The hybrid's gaps of these glasses can miss those of real films by about 2 eV either way. Silica's is 9.9 eV against a measured 8.9 (Afanas'ev and Stesmans, 2000), and MgO's barriers on GaN are 2.3 eV for holes and 0.1 for electrons, against a measured 1.2 and 2.8 (Supardan and colleagues, 2019)."], "against_photoemission": "This very pair wasn't compared. In the check's HfO₂ on 4H-SiC, the insulator's conduction edge over the channel's valence edge is 0.23 eV above one group's measured value, and the barrier for holes is 0.57 eV above one group's measured value. Nitrogen moves the valence edge, and this design may miss by another amount.", "percent_of_stacks_with_a_gap": 100.0, "channel_gap_ev": 3.137, "values": {"electron_barrier_ev": 0.69, "hole_barrier_ev": 1.627, "insulator_gap_ev": 5.454, "density_g_cm3": 8.626, "optical_permittivity": 4.229}, "standard_errors_of_sampling": {"electron_barrier_ev": 0.075, "hole_barrier_ev": 0.083, "insulator_gap_ev": 0.066, "density_g_cm3": 0.107, "optical_permittivity": 0.036}, "partly_crystallised_but_counted_with_the_rest": {"stacks": "0 of 10", "cells_of_the_glass": "0 of 6"}, "definitions": "The barrier for holes is the channel's valence edge less the insulator's, and that for electrons is the insulator's conduction edge less the channel's. By our own rule, the glass's valence edge passes over one filled level for every 20 anions, which in oxides usually puts it 0.2 to 0.7 eV under the highest, and with nitrogen can put it further. Its conduction edge passes over up to as many empty levels that are spread over fewer than ten atoms.", "run_times": ["r²SCAN and HSE06 on the channel's crystal in our DFT code (8 atoms): 8 s on 16 vCPUs (Intel Xeon).", "melt, quench and vibrations of the glass with PET-MAD, 6 runs (104 atoms): 2,683 to 4,597 s each on 4 vCPUs (AMD EPYC).", "r²SCAN relaxation of the glass in our DFT code, 6 runs (104 atoms): 285 to 1,896 s each on 16 vCPUs (Intel Xeon).", "levels of the glass in our DFT code, once with HSE06 and twice with dielectric-dependent PBE0, 6 runs (104 atoms): 720 to 945 s each on 16 vCPUs (Intel Xeon).", "melt and quench of the insulator on the channel with PET-MAD, 10 runs (275 atoms): 876 to 2,430 s each on 16 vCPUs (AMD EPYC, Intel Xeon).", "r²SCAN relaxation of the stack in our DFT code, 10 runs (371 atoms): 260 to 556 s each on 16 vCPUs (Intel Xeon)."]}